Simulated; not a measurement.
{"step": "HN(CH3)2* → N(CH3)2* + H*", "face": "Mo₅Si₃(110)", "about": "Part of a network of reactions for the thermal atomic layer deposition of Mo5Si3 on itself. The slab was cut from the crystal at rev-vdW-DF2's lattice (a = 9.661, c = 4.905 Å), and is 6.8 Å thick, with its lowest 39% of atoms held and Si outermost. In rev-vdW-DF2 it had the lowest surface energy of 18 endings of 3 low-index faces that aren't polar, each in its smallest cell, at chemical potentials midway between those of the film's equilibria with its two neighbouring solids. In rev-vdW-DF2's tests of this slab with Cl, CO and an adatom, a finer k-mesh than the energies' moved an energy of adsorption by up to 0.01 eV (0.7%), a wider cell (where the site was the same) by 0.010 eV (0.5%), and more held layers by 0.11 eV (5.8%), where the percentages are of those energies' mean size.", "method": "Plane-wave PAW DFT in our DFT code. rev-vdW-DF2 made the structures and vibrations, from starts that learned potentials proposed, and r²SCAN+rVV10, optB88-vdW and RPBE are single points on those structures. optB88-vdW is close kin to rev-vdW-DF2, so their agreement shows little, and RPBE has no dispersion, so it binds large fragments too weakly. A star marks what is adsorbed. Each fragment is alone in its cell on a clean face, where a film that grows is crowded and rough. Energies are electronic, with no zero-point energy unless they say so. The slab is Mo30Si24, with its lowest 21 atoms held, in a cell of 1.01 nm² by 25 Å, with a dipole correction. Its k-mesh is 2×2 shifted for structures and 3×3 for energies, which are extrapolated from a Gaussian smearing of 0.2 eV. Each energy had a search for lower electronic states. rev-vdW-DF2's also tested for a magnet, and the other methods have spin only where it found one. Wavenumbers are with the slab held still, so by the reduced mass the stretch of a bond to one of its atoms is too low, by up to about half where that atom is much the lighter. Reactants and products are each at their lowest found, and apart, from runs that aren't among those timed here. Free molecules and solids were relaxed in rev-vdW-DF2 too, in cells and meshes of their own, and each method has one cutoff for them and the slab. Atoms count as bonded within 1.22 times the sum of their covalent radii plus 0.1 Å, and hollows of different stacking aren't told apart.", "search": "The learned potential PET-MAD began 18 scans and 40 guesses with the bonds half made, and refined the lowest, which it also tried at 24 other places. Another learned potential climbed from 32 copies of the lowest tops. DFT tried 3 of the lowest paths, and a lower one may exist. Moves between sites and conformers are taken to be faster than the step. One calculator jumped between all these structures, which is the likely cause of any warning on its trajectory's energy.", "known_errors": ["Against 15 barriers of small molecules on Ru, Rh, Ir and NiAl, derived from measurements (three are those of functionals that match molecular beams, one of them RPBE), the mean absolute error was 0.41 eV (46% of the mean size) in rev-vdW-DF2, 0.50 (55%) in r²SCAN+rVV10, 0.35 (39%) in optB88-vdW and 0.16 (18%) in RPBE. On average rev-vdW-DF2 put the 7 from the gas 0.56 eV (77%) too low, the 5 splittings on the surface 0.29 eV (31%) too low and the 3 recombinations 0.28 eV (22%) too high. In rev-vdW-DF2, 29 differences between them of over 0.2 eV (0.87 on average) were 58% off, and 86% had the right sign. So rev-vdW-DF2 missed our pass mark (0.2 eV and 25%, with differences under 50% off and 85% right in sign). RPBE met it. Trends between faces are barely tested. No measured case had a halogen, a precursor or a large ligand, or was on Mo or a silicide.", "A random 162 steps were searched again on PET-MAD alone, about three times as hard and from another seed. In rev-vdW-DF2 its top was over 0.1 eV lower (about 14% of a typical barrier) in 24, and that much higher in 11. Only 10 of the lower ones were converged saddles that lead to the products, and those were at most 0.5 eV lower.", "As a test of the program alone, VASP made r²SCAN+rVV10 single points on the same structures for 1099 steps of smaller fragments without spin. Its barriers differed from our DFT code's by a mean 0.004 eV (0.6% of their mean size), and by at most 0.03."], "outcome": "The top is a saddle that was converged on DFT's forces, with a negative curvature along its mode. DFT relaxations from its two sides gave the structures before and after it. Those could stop at 0.05 eV/Å, so either may be a shelf and no true minimum.", "top_above_the_reactants_eV": {"rev-vdW-DF2": 0.82, "r²SCAN+rVV10": 0.86, "optB88-vdW": 0.86, "RPBE": 0.74, "range": "0.12 eV, 15% of their mean size (0.04 eV without RPBE)"}, "top_above_the_free_molecule_eV": {"rev-vdW-DF2": -0.28, "r²SCAN+rVV10": -0.32, "optB88-vdW": -0.28, "RPBE": 0.53, "range": "0.85 eV, 241% of their mean size (0.04 eV without RPBE)", "signs": "differ, but only by RPBE's"}, "reaction_energy_eV": {"rev-vdW-DF2": -0.77, "r²SCAN+rVV10": -0.78, "optB88-vdW": -0.77, "RPBE": -0.58, "range": "0.20 eV, 28% of their mean size (0.01 eV without RPBE)", "signs": "agree"}, "rates": {"about": "By transition-state theory, at kT/h over the highest in free energy of the top and the two sides, with no tunnelling, diffusion or count of equivalent paths. Where two fragments meet, a constant is per site, and is to be multiplied by both coverages. The adsorbate's atoms vibrate harmonically on a rigid slab, with imaginary modes and those under 50 cm⁻¹ raised to that, which understates the entropy of what is loosely bound.", "°C": [200, 300, 400], "forward": {"rev-vdW-DF2_zero_point_change_to_the_top_eV": -0.21, "rev-vdW-DF2_prefactor_over_the_top_at_300_°C_per_s": "1.1e+13", "log10_rate_constant_per_s": {"rev-vdW-DF2": [6.4, 7.6, 8.5], "r²SCAN+rVV10": [6.1, 7.3, 8.3], "optB88-vdW": [6.0, 7.3, 8.2], "RPBE": [7.3, 8.4, 9.2], "range": [1.3, 1.1, 1.0], "range_without_RPBE": [0.4, 0.3, 0.3]}}, "backward": {"rev-vdW-DF2_zero_point_change_to_the_top_eV": -0.05, "rev-vdW-DF2_prefactor_over_the_top_at_300_°C_per_s": "4.4e+13", "log10_rate_constant_per_s": {"rev-vdW-DF2": [-2.8, 0.1, 2.2], "r²SCAN+rVV10": [-3.3, -0.3, 1.8], "optB88-vdW": [-3.3, -0.3, 1.9], "RPBE": [0.1, 2.5, 4.2], "range": [3.4, 2.8, 2.4], "range_without_RPBE": [0.5, 0.4, 0.4]}}, "from_the_gas": {"about": "Of an ideal gas that is trapped at every collision, and then either leaves or takes this step, on 15 sites a nm².", "collisions_per_site_and_s_at_10_Pa": [12000.0, 11000.0, 10000.0], "log10_chance_per_collision": {"rev-vdW-DF2": [-0.4, -0.8, -1.1], "r²SCAN+rVV10": [-0.2, -0.5, -0.9], "optB88-vdW": [-0.4, -0.8, -1.1], "RPBE": [-8.7, -7.8, -7.1], "range": [8.5, 7.3, 6.2], "range_without_RPBE": [0.2, 0.3, 0.2]}}}, "in_rev-vdW-DF2": {"apart": {"HN(CH3)2*": "N to 1 Mo", "N(CH3)2*": "N to 2 Mo", "H*": "H to 2 Mo"}, "along_the_path": {"before": {"eV_against_the_top_on_the_structures_mesh": -0.67, "parting_N5–H6_Å": 1.04, "bonded": "N to 1 Si"}, "top": {"eV_against_the_top_on_the_structures_mesh": 0.0, "parting_N5–H6_Å": 1.49, "bonded": "N to 1 Si; H to 1 Si"}, "after": {"eV_against_the_top_on_the_structures_mesh": -0.65, "parting_N5–H6_Å": 2.7, "bonded": "N to 1 Si; H to 1 Si"}}, "at_the_top": {"bonds_to_the_slab_Å": {"N5–Si(s)": [1.85], "H6–Si(s)": [1.69]}, "own_bonds_Å": {"C1–N5": 1.47, "N5–C7": 1.47}, "bader_charge_e": -0.63, "bader_charges_e": {"C1": 0.31, "N5": -1.27, "C7": 0.31}, "work_function_eV": {"clean": 4.92, "with_it": 4.04}, "largest_move_of_a_slab_atom_Å": 0.1, "wavenumbers_cm-1": "1171i 67 87 119 190 206 257 267 368 500 859 896 1029 1070 1110 1145 1215 1303 1384 1410 1414 1429 1432 1451 2901 2909 2958 2972 2990 3010", "structure_Å": "C1 0.00 0.00 2.63; H2 0.79 -0.73 2.87; H3 -0.42 0.39 3.57; H4 -0.79 -0.51 2.07; N5 0.53 1.11 1.84; H6 -0.51 2.12 1.51; C7 1.58 1.87 2.51; H8 1.78 2.80 1.96; H9 1.26 2.12 3.54; H10 2.52 1.30 2.56; Si(s) 0.71 0.88 0.01; Si(s) -1.16 2.68 0.05"}}, "notes": ["No barrier was sought between the gas and its adsorbed state."], "run_times": ["a search for a fragment's poses with the learned potential PET-MAD (64 atoms): 424 s on 16 vCPUs (AMD EPYC).", "a search for a step's saddles with the learned potential PET-MAD (64 atoms): 801 s on 16 vCPUs (AMD EPYC).", "rev-vdW-DF2 search for a saddle and its ends in our DFT code, with the learned potential PET-MAD choosing the steps, 2 runs (64 atoms): 381 to 1,968 s each on 16 vCPUs (AMD EPYC, Intel Xeon).", "rev-vdW-DF2 relaxation of a slab in our DFT code (54 atoms): 20 s on 16 vCPUs (AMD EPYC).", "rev-vdW-DF2 single point on a slab in our DFT code, with a search for lower electronic states, 3 runs (54 to 64 atoms): 17 to 165 s each on 16 vCPUs (AMD EPYC, Intel Xeon).", "r²SCAN+rVV10 single point on a slab in our DFT code, with a search for lower electronic states, 2 runs (54 to 64 atoms): 51 to 444 s each on 16 vCPUs (AMD EPYC, Intel Xeon).", "optB88-vdW single point on a slab in our DFT code, with a search for lower electronic states, 2 runs (54 to 64 atoms): 41 to 46 s each on 16 vCPUs (Intel Xeon).", "RPBE single point on a slab in our DFT code, with a search for lower electronic states, 2 runs (54 to 64 atoms): 25 to 41 s each on 16 vCPUs (AMD EPYC, Intel Xeon).", "searches for saddles and their ends with a learned potential, and not DFT (64 atoms): 23 s on one shared H100.", "rev-vdW-DF2 force constants of an adsorbate by finite differences in our DFT code, 2 runs (64 atoms): 321 to 380 s each on 16 vCPUs (Intel Xeon)."]}